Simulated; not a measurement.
{"material": "amorphous SiO₂/largely crystalline HfO₂ with an oxide layer of 75% Pa and 25% Nb", "family": "dipole layers between amorphous silica and largely crystalline hafnia", "design": {"dopant": "Nb", "codopant": "Pa", "share": 75}, "added_cations_1e14_per_cm2": {"Nb": 1.81, "Pa": 5.44}, "method": "Learned potentials made this structure. NEP89 quenched the two films, and PET-MAD relaxed them, and then, with every mass set to 25 u, melted the middle of the stack at 5000 K, held it at 3200 K for 4.5 ps, cooled it to 1400 K in 9 ps and then to 100 K, and relaxed it. r²SCAN at 500 eV (PAW, Γ point, dipole correction) then relaxed it for up to 12 steps, towards 0.12 eV/Å. Atoms tagged 0 stayed where the potentials put them, and those tagged 2 moved as one body. The undoped stacks' and crystalline oxides' values were calculated beforehand in the DFT code, with the same PAW files. A threshold shift is the vacuum step of a blank, which is the same stack with a layer of HfO₂, less this stack's.", "check_against_measurements": "This method missed its check: for six elements, differences between mean shifts were 0.32 V off, where 0.25 was allowed and predicting no change gives 0.44. That supports a large change's direction, and not its size. The other quantities are unchecked. No measured shift was compared for Nb. No measured shift was compared for Pa.", "limits": "There is no silicon channel, gate metal or fixed charge, and the layer was put at the interface by hand. The potentials have no explicit long-range electrostatics. PET-MAD's energies favour large dipoles more than r²SCAN's do, so it probably exaggerates differences between layers. The slab's free faces can set its gap. The melt's height is fixed by an assumed volume for each oxide, which the added thickness mostly repeats.", "note": "This is one small glass. Its step scatters from glass to glass by 0.6 to 1.2 V, depending on the layer, so only the mean of many is a prediction. A state's shares are as the DFT code divides it among the atoms, and another division would give other shares.", "zero_of_the_shifts": "The blank only adds HfO₂ to HfO₂, which should shift nothing, yet its vacuum step lies 0.26 ± 0.05 V from that of the stack with no layer, for an unknown cause. So the zero of these shifts is unsure by about that much, and those from the blank were mostly more negative than the measured ones. This layer's mean shift is negative from the blank and positive from the stack with no layer, so the calculation doesn't show which way it moves a threshold.", "threshold_shift_of_all_cells_V": {"mean": -0.155, "standard_error": 0.06, "cells": 128, "mean_from_the_stack_with_no_layer": 0.11}, "r2SCAN": {"vacuum_step_hafnia_less_silica_eV": -0.638, "slab_gap_eV": 2.575, "highest_filled_state_shares": {"Si": 0.0, "O": 0.94, "Hf": 0.06, "Pa": 0.0, "Nb": 0.0}, "lowest_empty_state_shares": {"Si": 0.0, "O": 0.11, "Hf": 0.01, "Pa": 0.87, "Nb": 0.02}, "threshold_shift_V": -0.522, "largest_force_left_eV_per_angstrom": 0.186, "dopants": {"Nb": {"effective_coordination_number": 4.8, "oxygen_bond_angstrom": 1.931, "share_of_its_oxygens_on_Si": 0.1, "share_of_its_oxygens_on_Hf": 0.6}, "Pa": {"effective_coordination_number": 5.59, "oxygen_bond_angstrom": 2.189, "share_of_its_oxygens_on_Si": 0.26, "share_of_its_oxygens_on_Hf": 0.68}}, "Si_O_Si_bridges": 42, "oxygens_on_one_Si": 12, "O_O_bonds": 0}, "structure_from_the_learned_potentials": {"cell_angstrom": [10.5, 10.5, 30.0], "elements": "Si Si O O Si O Si O Si Si O O O O O O Si O O Si O O Si O O O O O Si O O O O Si O O Si Si O O Si O Si Si O O Si Si O O O O O O Si O O O O O O O Si O O Si O Si Si O O Si O O O O O O Hf O Hf O O O Hf O O O O O O O Hf O O Hf O O O Hf O Hf Hf Hf Hf O Hf O Hf Hf O Hf O O O O O Hf O O Hf Hf O O Hf Hf O O O O O O O O O Hf Hf O O O Hf O Hf Hf O Pa O Nb O Pa O O O O O O O Pa O O O O O O Nb O O Pa Pa O O Pa", "tags": "0101000011100001110111100100111111100110000111000101011000111001111011102221111221112111112212221111212212212112212121122121211112111222112111121111111111111111111111111111", "positions_angstrom": [[4.026, 0.804, 6.06], [8.971, 4.121, 10.488], [7.85, 9.579, 5.214], [8.391, 5.427, 11.199], [6.425, 9.243, 5.972], [7.815, 1.216, 8.428], [9.622, 6.257, 5.89], [5.628, 2.714, 8.708], [3.714, 8.653, 9.487], [3.041, 2.048, 10.879], [0.611, 6.651, 20.589], [0.784, 2.546, 5.37], [5.471, 4.987, 5.421], [0.204, 5.222, 5.189], [9.85, 6.064, 7.508], [4.548, 7.636, 8.445], [6.976, 2.191, 9.361], [2.38, 9.554, 9.094], [6.724, 6.075, 7.482], [5.796, 6.603, 8.753], [1.775, 5.181, 18.48], [3.749, 3.424, 10.308], [1.753, 6.776, 10.755], [9.876, 7.841, 5.543], [8.093, 5.905, 5.38], [1.65, 9.293, 13.166], [2.8, 4.302, 5.309], [1.184, 4.244, 7.382], [7.22, 6.542, 11.313], [4.952, 9.584, 10.002], [1.434, 6.299, 9.205], [2.146, 1.653, 9.553], [1.545, 7.302, 15.893], [4.627, 3.933, 9.022], [5.231, 5.307, 9.57], [3.598, 0.368, 7.594], [8.024, 10.09, 8.338], [0.12, 8.044, 15.504], [6.825, 7.162, 9.853], [4.524, 2.376, 5.904], [1.084, 0.961, 5.673], [5.212, 10.276, 5.588], [9.383, 9.387, 5.784], [8.083, 9.309, 11.502], [10.257, 4.425, 9.57], [4.084, 0.918, 11.423], [1.238, 4.073, 5.77], [2.177, 0.593, 8.383], [4.113, 4.438, 7.561], [10.232, 7.785, 13.949], [6.049, 7.687, 5.573], [3.145, 7.641, 10.647], [2.629, 0.649, 5.192], [8.206, 9.593, 9.876], [5.869, 2.437, 14.189], [6.734, 9.429, 7.574], [9.28, 9.691, 7.389], [1.032, 0.646, 7.26], [6.49, 1.417, 10.666], [9.476, 3.084, 11.61], [0.549, 7.673, 11.37], [10.432, 10.447, 5.091], [4.257, 4.004, 6.004], [3.262, 0.523, 14.63], [2.296, 4.15, 13.987], [0.247, 8.656, 12.656], [9.529, 9.701, 12.188], [0.467, 5.274, 8.402], [5.508, 0.182, 11.056], [7.97, 7.777, 11.995], [5.048, 2.381, 15.682], [6.55, 6.152, 5.887], [5.425, 9.911, 24.097], [7.891, 8.492, 22.754], [2.875, 10.035, 24.21], [6.587, 6.704, 20.627], [9.294, 3.262, 20.301], [0.129, 1.354, 22.171], [8.011, 3.491, 18.615], [10.398, 10.062, 24.253], [9.727, 1.488, 23.9], [8.873, 8.29, 19.02], [0.12, 8.468, 22.206], [4.123, 3.191, 20.837], [9.494, 4.825, 23.767], [7.096, 3.488, 13.962], [1.817, 1.93, 16.408], [5.253, 9.207, 15.366], [4.031, 6.719, 19.591], [0.194, 4.803, 22.143], [2.986, 6.692, 24.138], [7.915, 4.64, 22.583], [2.394, 10.082, 18.577], [0.49, 3.151, 24.047], [8.36, 6.518, 24.228], [6.646, 10.096, 22.527], [1.421, 3.082, 20.488], [8.66, 1.562, 18.539], [5.327, 5.117, 22.127], [6.177, 0.247, 16.089], [5.454, 1.436, 22.291], [5.268, 8.258, 19.963], [4.13, 8.374, 23.648], [1.82, 3.147, 22.521], [10.377, 1.538, 19.938], [2.643, 8.401, 22.234], [1.531, 10.098, 22.604], [0.441, 2.992, 18.304], [4.182, 1.188, 23.901], [7.809, 10.193, 18.835], [9.331, 3.153, 16.316], [9.552, 8.167, 23.805], [0.3, 6.578, 24.109], [5.29, 8.492, 21.996], [2.72, 4.939, 22.293], [1.336, 10.206, 20.504], [5.707, 1.878, 24.909], [0.233, 4.71, 19.949], [6.521, 3.263, 19.921], [8.577, 3.098, 24.609], [6.856, 6.466, 22.711], [5.169, 4.999, 20.08], [7.966, 1.008, 23.179], [9.127, 5.264, 18.616], [4.249, 5.075, 23.802], [5.157, 4.626, 16.72], [7.341, 5.844, 15.864], [3.62, 7.18, 13.667], [8.031, 10.301, 16.676], [3.406, 3.152, 23.972], [9.26, 10.336, 20.314], [0.464, 0.364, 18.189], [4.965, 4.979, 14.708], [5.478, 6.904, 24.085], [2.66, 1.283, 22.38], [1.613, 6.602, 22.54], [3.108, 2.499, 14.891], [4.0, 9.883, 19.783], [5.938, 4.431, 24.589], [6.395, 5.382, 18.383], [2.618, 6.93, 17.629], [3.176, 9.027, 17.091], [0.037, 8.583, 20.107], [6.767, 2.945, 23.669], [5.958, 0.82, 18.138], [10.253, 1.167, 16.267], [6.551, 10.193, 20.475], [2.299, 3.28, 17.96], [5.947, 5.982, 12.125], [7.854, 6.912, 17.714], [6.602, 9.894, 11.985], [7.819, 3.517, 9.574], [6.429, 8.546, 18.292], [9.641, 4.804, 14.178], [6.982, 3.502, 16.817], [3.004, 1.588, 18.658], [3.095, 3.984, 16.377], [4.085, 5.298, 12.939], [6.582, 1.006, 14.294], [2.035, 5.493, 11.722], [9.455, 7.485, 16.469], [4.324, 6.432, 16.886], [4.597, 2.823, 13.257], [1.428, 8.258, 18.728], [8.207, 4.266, 15.258], [4.274, 3.893, 18.487], [0.17, 2.004, 14.285], [4.936, 1.66, 19.896], [3.215, 8.985, 14.717], [1.977, 2.372, 12.025], [0.377, 9.667, 15.692], [0.512, 3.66, 12.939]]}, "structure_after_r2SCAN": {"cell_angstrom": [10.5, 10.5, 30.0], "elements": "Si Si O O Si O Si O Si Si O O O O O O Si O O Si O O Si O O O O O Si O O O O Si O O Si Si O O Si O Si Si O O Si Si O O O O O O Si O O O O O O O Si O O Si O Si Si O O Si O O O O O O Hf O Hf O O O Hf O O O O O O O Hf O O Hf O O O Hf O Hf Hf Hf Hf O Hf O Hf Hf O Hf O O O O O Hf O O Hf Hf O O Hf Hf O O O O O O O O O Hf Hf O O O Hf O Hf Hf O Pa O Nb O Pa O O O O O O O Pa O O O O O O Nb O O Pa Pa O O Pa", "tags": "0101000011100001110111100100111111100110000111000101011000111001111011102221111221112111112212221111212212212112212121122121211112111222112111121111111111111111111111111111", "positions_angstrom": [[4.026, 0.804, 6.06], [9.013, 4.17, 10.507], [7.85, 9.579, 5.214], [8.487, 5.581, 11.046], [6.425, 9.243, 5.972], [7.815, 1.216, 8.428], [9.622, 6.257, 5.89], [5.628, 2.714, 8.708], [3.73, 8.694, 9.476], [3.019, 2.153, 10.896], [0.55, 7.6, 20.464], [0.784, 2.546, 5.37], [5.471, 4.987, 5.421], [0.204, 5.222, 5.189], [9.85, 6.064, 7.508], [4.572, 7.683, 8.443], [6.988, 2.202, 9.362], [2.373, 9.541, 9.068], [6.724, 6.075, 7.482], [5.819, 6.645, 8.747], [1.624, 5.936, 18.373], [3.695, 3.496, 10.231], [1.672, 6.96, 10.707], [9.876, 7.841, 5.543], [8.093, 5.905, 5.38], [1.695, 9.588, 13.174], [2.8, 4.302, 5.309], [1.184, 4.244, 7.382], [7.326, 6.686, 11.249], [4.909, 9.656, 10.057], [1.334, 6.401, 9.197], [2.147, 1.616, 9.595], [1.563, 8.083, 15.877], [4.652, 3.963, 9.012], [5.273, 5.337, 9.563], [3.598, 0.368, 7.594], [8.024, 10.09, 8.338], [0.106, 8.725, 15.48], [6.85, 7.268, 9.804], [4.524, 2.376, 5.904], [1.084, 0.961, 5.673], [5.212, 10.276, 5.588], [9.383, 9.387, 5.784], [8.104, 9.45, 11.506], [10.303, 4.372, 9.557], [4.106, 1.066, 11.465], [1.238, 4.073, 5.77], [2.177, 0.593, 8.383], [4.113, 4.438, 7.561], [10.185, 8.256, 13.984], [6.049, 7.687, 5.573], [3.156, 7.652, 10.611], [2.629, 0.649, 5.192], [8.204, 9.638, 9.876], [5.808, 2.946, 14.147], [6.734, 9.429, 7.574], [9.28, 9.691, 7.389], [1.032, 0.646, 7.26], [6.51, 1.444, 10.672], [9.537, 3.309, 11.762], [0.579, 7.954, 11.373], [10.432, 10.447, 5.091], [4.257, 4.004, 6.004], [3.377, 0.885, 14.505], [2.415, 4.573, 13.921], [0.289, 8.984, 12.64], [9.537, 9.966, 12.124], [0.467, 5.274, 8.402], [5.493, 0.26, 11.095], [8.084, 7.903, 11.959], [4.996, 2.84, 15.626], [6.55, 6.152, 5.887], [5.316, 10.865, 24.014], [7.782, 9.446, 22.671], [2.766, 10.988, 24.127], [6.484, 7.59, 20.504], [9.233, 4.148, 20.17], [0.025, 2.344, 22.089], [7.925, 4.307, 18.52], [10.289, 11.016, 24.17], [9.618, 2.442, 23.817], [8.788, 9.166, 18.94], [0.009, 9.39, 22.106], [4.098, 4.132, 20.795], [9.385, 5.779, 23.684], [7.047, 4.003, 13.933], [2.051, 1.997, 16.705], [5.368, 9.678, 15.344], [3.951, 7.59, 19.424], [0.079, 5.761, 22.049], [2.877, 7.646, 24.054], [7.806, 5.594, 22.5], [2.347, 10.994, 18.303], [0.381, 4.105, 23.963], [8.25, 7.472, 24.145], [6.537, 11.05, 22.444], [1.304, 4.067, 20.34], [8.593, 2.392, 18.491], [5.223, 6.08, 22.048], [6.091, 0.861, 16.066], [5.345, 2.39, 22.208], [5.162, 9.177, 19.867], [4.021, 9.328, 23.565], [1.711, 4.101, 22.438], [10.279, 2.377, 19.912], [2.534, 9.355, 22.151], [1.422, 11.052, 22.52], [0.395, 3.503, 18.058], [4.073, 2.142, 23.818], [7.726, 11.046, 18.81], [9.189, 3.648, 16.114], [9.443, 9.121, 23.722], [0.19, 7.531, 24.026], [5.192, 9.41, 21.907], [2.611, 5.893, 22.21], [1.241, 11.182, 20.444], [5.598, 2.832, 24.825], [0.1, 5.683, 19.902], [6.449, 4.163, 19.822], [8.468, 4.051, 24.526], [6.747, 7.42, 22.627], [5.132, 5.873, 20.006], [7.856, 1.962, 23.096], [9.018, 6.096, 18.513], [4.14, 6.029, 23.719], [5.006, 5.304, 16.663], [7.552, 6.608, 15.725], [3.766, 7.589, 13.52], [8.006, 11.106, 16.659], [3.297, 4.106, 23.888], [9.11, 11.232, 20.354], [0.205, 0.886, 18.248], [4.982, 5.47, 14.669], [5.369, 7.858, 24.001], [2.551, 2.237, 22.296], [1.504, 7.556, 22.456], [2.889, 2.76, 14.933], [3.895, 10.726, 19.601], [5.829, 5.384, 24.505], [6.286, 6.266, 18.205], [2.589, 7.708, 17.727], [3.238, 9.761, 17.0], [-0.015, 9.563, 19.965], [6.658, 3.899, 23.586], [5.9, 1.692, 18.082], [10.173, 1.784, 16.37], [6.4, 11.115, 20.403], [2.217, 4.002, 18.02], [6.064, 6.147, 12.088], [7.781, 7.745, 17.606], [6.597, 9.957, 12.012], [7.852, 3.496, 9.66], [6.353, 9.421, 18.216], [9.66, 5.218, 14.044], [6.897, 4.323, 16.718], [2.895, 2.462, 18.958], [2.974, 4.372, 16.351], [4.141, 5.662, 12.874], [6.54, 1.514, 14.233], [1.875, 5.686, 11.699], [9.504, 8.213, 16.538], [4.102, 7.086, 16.656], [4.587, 3.327, 13.157], [1.462, 9.162, 18.662], [8.148, 4.924, 15.128], [4.162, 4.731, 18.464], [0.764, 2.662, 14.549], [4.868, 2.525, 19.896], [3.365, 9.335, 14.716], [1.992, 2.62, 12.029], [0.202, 10.366, 15.601], [0.641, 4.1, 12.89]]}, "run_times": ["melt and quench of 2 cells with the learned potential PET-MAD, 64 runs (172 atoms): 2,257 to 5,533 s each on 4 vCPUs (AMD EPYC, Intel Xeon).", "r²SCAN relaxation, 128 runs (172 atoms): 308 to 2,374 s each on 16 vCPUs (AMD EPYC, Intel Xeon).", "HSE06 single point, 4 runs (172 atoms): 555 to 691 s each on 16 vCPUs (AMD EPYC)."]}